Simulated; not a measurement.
{"series": "The residual resistivity of amorphous Ti–Si–O with Ti:Si about 4:1", "what_changes": "the share of O", "about": "These values are gathered from the members' own records, and the series may have further members that aren't given here. A pair of members is compared in the methods that have both. The methods disagree on it if two put it in opposite orders, each by more than any stated margin, and it's otherwise too close to tell if one is within that margin. Signs are counted likewise. A percentage is null where the mean size is within the margin. Agreement between methods doesn't show that they're right.", "quantities": [{"quantity": "the residual resistivity, in µΩ·cm", "methods_and_checks": ["The Kubo–Greenwood formula on plane-wave DFT in VASP, with our own extrapolation from an added scattering rate η to none, in three glasses of about 140 atoms that a learned potential quenched, with their atoms at rest after relaxations by a learned potential and then PBEsol. The cells' scatter leaves a value unsure by several per cent or more, in all the methods alike, so close members' order is unsure. We haven't tested the size of the glass's cell, or the speed of its quench. This method missed its lab check on glasses. r²SCAN (or PBEsol, for one with moments) was off by a factor of 1.5 on average, where our limit for passing is 1.35, against the measured resistivities of 14 amorphous alloys of transition metals with Si, Al or N. It was too low for 12 of them, and sevenfold too low for the richest in Si. It also put two of Ti with Si in the wrong order, among three pairs that differ only in composition. All were of two elements, only one had N, and none had Cu, Ru, Rh, Ir, B, C, O or two transition metals."], "members": [{"member": "10.0 at.% O", "r²SCAN": 205.0, "PBEsol": 190.0, "LDA": 186.0}, {"member": "25.0 at.% O", "r²SCAN": 254.0, "PBEsol": 234.0, "LDA": 230.0}, {"member": "40.0 at.% O", "note": "Above about 300 µΩ·cm, localisation and the functionals' too small gaps matter, so the true value may be far higher.", "r²SCAN": 334.0, "PBEsol": 302.0, "LDA": 297.0}], "agreement": {"margin": 10.0, "all methods": {"on_each_member's_sign": {"agree": 3, "disagree": 0}, "on_each_pair's_order": {"agree": 3, "disagree": 0}}, "PBEsol against r²SCAN": {"on_each_member's_sign": {"agree": 3, "disagree": 0}, "on_each_pair's_order": {"agree": 3, "disagree": 0}, "mean_difference": -22.3, "mean_absolute_difference_as_percent_of_the_mean_size": 8.4, "mean_absolute_difference_in_changes_between_members_as_percent_of_their_mean_size": 13.2}, "LDA against r²SCAN": {"on_each_member's_sign": {"agree": 3, "disagree": 0}, "on_each_pair's_order": {"agree": 3, "disagree": 0}, "mean_difference": -26.7, "mean_absolute_difference_as_percent_of_the_mean_size": 10.1, "mean_absolute_difference_in_changes_between_members_as_percent_of_their_mean_size": 14.0}}}]}